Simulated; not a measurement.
{"formula": "K4AsBr", "space_group": "I4_1/amd", "property": "relaxed structure and formation energy", "method": {"name": "r²SCAN+rVV10", "program": "dft"}, "notes": ["A learned potential took the relaxation's first steps, and DFT finished it. No distortion of lower symmetry was looked for, except any that an order of spins or orbitals brings, so the crystal may be unstable against one.", "The hull is built from a list of measured and predicted phases of these elements, in the same method. Most of those were relaxed by a learned potential and then loosely by DFT, which in a few left the potential's cell as it was.", "The formation energy is relative to bcc K, grey As and solid Br₂.", "Our list of phases has no other structure of this formula, so none was compared."], "caution": "Some of these results are doubtful; see the notes after them.", "structure": {"origin_choice": 2, "cell": {"a": 7.785, "c": 15.768}, "sites": [["K", "16f", 0.2329, 0, 0], ["As", "4a", 0, 0.75, 0.125], ["Br", "4b", 0, 0.25, 0.375]], "relaxed_in": "r²SCAN+rVV10", "before_relaxation": {"source": "a calculated one from the Alexandria database", "space_group": "I4_1/amd", "origin_choice": 2, "cell": {"a": 7.958, "c": 15.947}, "sites": [["K", "16f", 0.2291, 0, 0], ["As", "4a", 0, 0.75, 0.125], ["Br", "4b", 0, 0.25, 0.375]]}}, "values": {"formation_energy_eV_per_atom": -0.938, "energy_above_hull_meV_per_atom": 34, "cohesive_energy_eV_per_atom": 2.31, "band_gap_eV": 0.41, "gap_is_direct": false, "least_direct_gap_eV": 0.52, "density_g_per_cm3": 2.16, "volume_Å3_per_atom": 39.82, "magnetic_order": "none", "dimensions_of_bonding": 3, "is_polar": false, "nearest_neighbours_Å": {"K–As": 3.31, "K–Br": 3.46}, "neighbours": {"K": "2 As at 3.31 Å and 2 Br at 3.46 Å [KAs₂Br₂ tetrahedron, angles 106 to 114°]", "As": "8 K at 3.31 Å [AsK₈ cube]", "Br": "8 K at 3.46 Å [BrK₈ cube]"}, "shortest_distances_of_other_pairs_Å": {"K–K": 3.63}, "lowest_mixture_of_other_formulas": [{"formula": "K3As", "space_group": "P6_3/mmc", "share_of_atoms": 0.667, "formation_energy_eV_per_atom": -0.468, "structure_is_from": "the Materials Project"}, {"formula": "KBr", "space_group": "Fm-3m", "share_of_atoms": 0.333, "formation_energy_eV_per_atom": -1.979, "structure_is_from": "the Materials Project"}], "energy_above_that_mixture_meV_per_atom": 34}, "notes_on_the_results": {"notes": ["With a gap as narrow as this crystal's, r²SCAN+rVV10 can put the wrong valley lowest, as it does in Ge.", "The relaxed crystal is itself among the listed phases, one from Alexandria.", "No moments survive from a start with parallel spins.", "The band gap is indirect, from the zone-boundary point k = (0, 0, 1) to Γ. The least direct gap lies at Γ. Here k is in the reciprocal axes of the conventional cell.", "In r²SCAN+rVV10, a gap as narrow as this crystal's is often half the real one, or less."], "on_the_method": {"known_error": "On compounds with a large volume per atom in our tests, it missed measured formation enthalpies by 0.06 eV per atom and volumes by 1.7% on average. Its competing phases and elements may have used any of our builds. Put on one zero, their energies agreed within 0.13 meV per atom in nine of ten, but about one magnetic run in fifty ended in another state."}}, "run_times": {"relaxation_and_ground_state": ["The learned potential PET-MAD, first guess at the structure, which DFT may not use (12 atoms): 10 s on 4 vCPUs (Intel Xeon).", "r²SCAN+rVV10 single point (12 atoms, 16 k-points, spin-polarised): 17 s on 4 vCPUs (Intel Xeon).", "r²SCAN+rVV10 relaxation, 2 runs (12 atoms): 7 s (75 k-points, 2 steps) and 17 s (36 k-points, 6 steps) on 16 vCPUs (Intel Xeon).", "r²SCAN+rVV10 single point with band energies (12 atoms, 75 k-points, bands at 50 k-points): 6 s on 16 vCPUs (AMD EPYC).", "r²SCAN+rVV10 single point with band energies (12 atoms, 75 k-points, bands at 13 k-points): 14 s on 4 vCPUs (Intel Xeon).", "Together these used 11 vCPU-minutes."]}}